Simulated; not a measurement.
{"film": "amorphous In–Zn oxide (In:Zn = 1:3)", "defect": "one added H", "method": "Plane-wave PAW DFT in VASP 6.6.1, with the potentials In_d, Ga_d_GW, Zn, O and H, at 450 eV, in a periodic amorphous cell of about 72 metal atoms, made self-consistent at the one k-point (¼, ¼, ¼). Each run begins with a rough one in PBEsol, which in a charged cell gives a BRMIX warning, as it starts from neutral atoms. Every run is a single point at a structure that r²SCAN relaxed in our DFT code, in a cell that a learned potential had quenched. A defect's structure is a minimum from a search about one site. It needn't be the lowest there, nor its charge the stable one. The cell has one defect for about 100 O, and a uniform background cancels any charge. Its O are matched to the perfect film's by the least movement, which also names any vacant site, and a distance from the defect is from the nearest of that site and its H. r²SCAN and LAK are meta-GGAs, and HSE06 is a screened hybrid. A shift is a core electron's binding energy, as XPS sees it, less its element's mean in the perfect cell. An initial-state shift has no hole, and is that of the depth of r²SCAN's 1s level, for the metals too. A shift with the hole comes from the cost in total energy of taking an electron from one atom's O 1s, In 3d, Ga 2p or Zn 2p shell and out of the cell, while the valence electrons relax, without spin, and the atoms and the other core electrons are held. That cost less the 1s level's depth is set against its mean over eight O, or two atoms of that metal, drawn at random from the perfect cell, and the difference is added to the initial-state shift. A defect's cell is aligned with the perfect one on the levels of the half of the atoms that lie furthest from the defect. The atoms described are any hydroxyl's O, the nearest metal to any H on metal and, where electrons are trapped, the nearby metal or pair of metals whose spheres gain most s electrons in r²SCAN. Beside an H, those must also match the metals that hold the electrons in our DFT code. If that leaves no O or no metal, the most changed one is added, which is that within 4 Å whose 1s level the defect moves most, up or down. In, Ga and Zn count as bonded to O within 2.65, 2.35 and 2.5 Å, and to H within 2.45, 2.2 and 2.25, and H to O within 1.3.", "film's_making": "The film is modelled by 7 cubic, periodic and stoichiometric cells of 153 atoms, with no surface and no hydrogen of their own. A learned potential cooled each from a melt, at 30 K/ps from 1,900 to 700 K, at no pressure. Most compositions were cooled more slowly, but those like this one then tend to crystallise. 3 more of this film's cells were dropped for beginning to crystallise. r²SCAN relaxed the cells to zero pressure, though a cube keeps a shear stress of about 1 GPa, and aged them: it put a vacancy (neutral, and +2) or a proton at each O, or a hydride beside each metal atom, relaxed, undid that and relaxed again, and kept any form that was over 0.04 eV lower with no O–O or metal–metal bond. A wider search can still find lower ones. A sputtered or ALD film isn't made so, and its structure may differ.", "known_errors": "An initial-state shift can have the wrong sign beside a defect: in our first 450 or so defects, r²SCAN's hole added 0.4 to 1.0 eV at a hydroxyl, and took 0.3 to 1.0 eV from a metal with trapped electrons, 0.2 ± 0.1 from a hydride's metal and 0.1 ± 0.2 from an O beside a vacancy. Beside a charged defect that was alone, with no free carriers, the shifts would be roughly 0.2 eV higher for each positive charge and lower for each negative one, which can be 100% of them, and that isn't added. The few drawn atoms leave the zero of the shifts with a hole unsure by about 0.04 eV, or 8% of a shift of 0.5 eV. In five defects' cells, a cutoff of 600 eV or four k-points moved r²SCAN's shifts by at most 0.01 eV, or 2% of their mean size. Between gases, such shifts were within about 5% of those of PySCF with all electrons, though each metal had only two or three gases. No larger cell was tried, and no second code has repeated a film.", "lab_check": "Against hydroxyls' measured O 1s shifts in eight crystalline hydroxides and oxyhydroxides, r²SCAN's were 14% (0.16 eV) off on average, mostly too small, which passes our bar of 25%. LAK's and HSE06's were 12% off. In amorphous InGaZnO₄, ZnGa₂O₄ and ZnAl₂O₄, seven separations of O 1s from a metal's line, less the same in that metal's own oxide, were 92% (0.23 eV) off in r²SCAN, which misses that bar, though the sources themselves scatter by 0.1 to 0.3 eV. The shifts of metal–metal bonds in GaSe and InSe had the right sign and were 33% too small, but are too few for a test. No shift at a vacancy or a hydride was checked.", "series": "XPS shifts: added H atoms in amorphous In–Zn oxide (In:Zn = 1:3)", "cell": {"name": "cell 5, site 138", "atoms_with_no_defect": "In18 Zn54 O81", "side_Å": 12.4, "film's_density_g/cm³": 6.03}, "charge": "−1", "hydrogen_is": "a hydroxyl", "atoms_within_4_Å_of_the_defect_or_described_below,_by_their_numbers_in_this_cell,_xyz_in_Å": "H 153: 0.00 0.00 0.00; O 138: 0.16 -0.81 -0.52; O 91: -0.90 1.46 0.38; O 148: 2.23 0.72 0.14; Zn 55: 2.09 -1.27 -0.42; In 1: -0.48 0.11 -2.44; Zn 57: -2.61 0.12 0.32; In 12: 1.06 2.44 0.01; Zn 31: -0.16 -2.29 1.36; O 140: -2.35 -0.66 -1.58; O 149: 1.72 -1.76 1.56; Zn 64: 2.10 0.08 2.07; Zn 34: -2.13 -2.46 -0.69; Zn 44: -1.53 2.06 2.13; O 116: -0.40 -3.29 -0.39; O 105: -2.90 -1.78 1.04; O 107: -0.86 -1.59 3.08; In 11: -1.95 2.98 -0.92; O 124: -2.95 0.75 2.23; O 109: -1.86 1.91 -2.79; O 101: 1.37 -2.13 -2.97; O 104: 0.01 3.74 -1.16; O 145: 1.25 0.58 3.71; O 135: 1.20 3.17 2.06; In 10: 2.08 0.91 -3.43", "about_this_form": ["In r²SCAN this form's highest filled level lies over the conduction edge or within 0.3 eV of it, so in a larger cell the band may take its electrons.", "Its H is bonded as at charge +1, and metals nearby trap the two further electrons. Except in Ga-rich films with no In, such forms nearly always lie over their site's form at +1 in HSE06, even with the Fermi level at the conduction edge."], "atoms": [{"line": "O 1s of atom 138", "is": "a hydroxyl's O", "neighbours_(and_how_many_O_each_metal_has)": "Zn at 1.99 Å (4 O), In at 2.22 Å (4 O), Zn at 2.42 Å (5 O); H at 0.978 Å", "from_the_defect_Å": 0.98, "in_the_perfect_film": "In at 2.08 Å (5 O), In at 2.11 Å (5 O), Zn at 2.15 Å (4 O), In at 2.35 Å (6 O)", "moved_from_there_Å": 1.98, "initial-state_shift_in_r²SCAN_eV": -0.08, "of_which_the_change_from_the_perfect_film_eV": -0.12, "shift_with_the_hole_eV": {"r²SCAN": 0.34, "LAK": 0.42, "HSE06": 0.3}}, {"line": "In 3d of atom 10", "is": "a metal with a share of the trapped electrons", "neighbours": "O at 2.12, 2.17, 2.25 and 2.30 Å; nearest metal In at 2.85 Å", "from_the_defect_Å": 4.11, "in_the_perfect_film": "O at 2.08, 2.11, 2.13, 2.19 and 2.22 Å; nearest metal In at 3.06 Å", "moved_from_there_Å": 0.24, "s_electrons_gained_in_r²SCAN": 0.11, "initial-state_shift_in_r²SCAN_eV": 0.04, "of_which_the_change_from_the_perfect_film_eV": -0.02, "shift_with_the_hole_eV": {"r²SCAN": -0.64, "LAK": -0.68, "HSE06": -0.75}}, {"line": "In 3d of atom 1", "is": "a metal with a share of the trapped electrons", "neighbours": "O at 2.13, 2.20, 2.22 and 2.29 Å; nearest metal In at 2.85 Å", "from_the_defect_Å": 2.49, "in_the_perfect_film": "O at 2.08, 2.08, 2.14, 2.17 and 2.24 Å; nearest metal In at 3.06 Å", "moved_from_there_Å": 0.5, "s_electrons_gained_in_r²SCAN": 0.09, "initial-state_shift_in_r²SCAN_eV": 0.23, "of_which_the_change_from_the_perfect_film_eV": 0.25, "shift_with_the_hole_eV": {"r²SCAN": -0.43, "LAK": -0.46, "HSE06": -0.55}}], "other_atoms_within_4_Å": {"columns": "the atom (and its neighbours), its distance from the defect in Å, its initial-state shift in r²SCAN, and the change in that from the perfect film, in eV", "rows": ["O 91 (In2Zn2) 1.75 0.06 0.10", "O 148 (In2Zn2) 2.35 0.09 0.33", "Zn 55 (4 O) 2.48 0.10 -0.10", "Zn 57 (5 O) 2.63 -0.01 0.18", "In 12 (5 O, was 6 O) 2.66 0.20 0.21", "Zn 31 (5 O, was 4 O) 2.67 -0.29 -0.12", "O 140 (In2Zn2) 2.91 -0.14 -0.19", "O 149 (Zn4) 2.91 -0.28 -0.03", "Zn 64 (4 O) 2.95 0.06 0.18", "Zn 34 (4 O) 3.33 -0.12 -0.06", "Zn 44 (4 O) 3.34 0.31 0.04", "O 116 (InZn3) 3.34 -0.53 -0.42", "O 105 (Zn4) 3.56 -0.24 -0.06", "O 107 (InZn3) 3.58 -0.35 -0.09", "In 11 (6 O) 3.68 0.21 0.07", "O 124 (Zn4) 3.78 -0.13 0.12", "O 109 (In3Zn) 3.85 0.00 -0.09", "O 101 (In2Zn) 3.90 -0.51 -0.05", "O 104 (In2Zn) 3.91 -0.28 0.00", "O 145 (Zn4) 3.96 0.09 -0.03", "O 135 (InZn3) 3.97 0.32 0.22"]}, "initial-state_shifts_in_r²SCAN_of_the_cell's_80_O_other_than_a_hydroxyl's": {"mean_change_from_the_perfect_film_of_the_13_within_4_Å_eV": -0.01, "greatest_eV": {"here": 0.91, "at_the_same_sites_in_the_perfect_film": 0.92}, "number_over_+0.8_eV": {"here": 1, "at_the_same_sites_in_the_perfect_film": 1}}, "rough_addition_to_the_shifts_beside_the_defect_if_it_were_alone,_with_no_background_or_free_carriers,_as_a_point_charge_in_the_film's_calculated_static_permittivity_eV": -0.21, "mean_seconds_for_one_hole_on_16_vCPUs,_with_the_last_two_starting_from_r²SCAN's_orbitals": {"the start in PBEsol": 213, "r²SCAN": 367, "LAK": 534, "HSE06": 2176}, "run_times": ["r²SCAN ground state, with core levels and field gradients, in VASP, 2 runs (153 to 154 atoms): 433 to 571 s each on 16 vCPUs (AMD EPYC).", "single points with a core hole in r²SCAN, then LAK, then HSE06, in VASP, 3 runs (154 atoms): 1,816 to 4,115 s each on 16 vCPUs (AMD EPYC, Intel Xeon).", "LAK ground state, with core levels and field gradients, in VASP (154 atoms): 559 s on 16 vCPUs (Intel Xeon).", "HSE06 ground state, with core levels and field gradients, in VASP (154 atoms): 2,010 s on 16 vCPUs (Intel Xeon)."]}